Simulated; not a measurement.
{"formula": "Y2PdPt4Si3", "space_group": "P-4m2", "property": "Bader charges", "method": {"name": "r²SCAN, with Bader's analysis of the density", "program": "our DFT code", "known_error": "In our tests on over 100 crystals, our DFT code's and VASP's mean charges of an element differed by 0.01 e in the median, and by about 0.3 e at most, in perchlorates, where our DFT code's match a calculation with all the electrons."}, "notes": ["Sites are numbered by element in the order of the structure's list, and are given only where an element's atoms differ by 0.05 e or more.", "A Bader charge is not an oxidation state: in a salt it's usually smaller, and in an alloy it also counts how the atoms share the space.", "Our own script averages the atoms' charges, and gives any maximum of the density on a bond between two like atoms of a non-metal or metalloid to those atoms.", "Electrons between the atoms, as in an electride, count as an atom's unless the density has a maximum there.", "The values leave out spin–orbit coupling."], "structure": {"cell": {"a": 4.118, "c": 10.374}, "sites": [["Y", "2g", 0, 0.5, 0.2439], ["Pd", "1a", 0, 0, 0], ["Pt", "1c", 0.5, 0.5, 0.5], ["Pt", "1d", 0, 0, 0.5], ["Pt", "2g", 0, 0.5, 0.8487], ["Si", "1b", 0.5, 0.5, 0], ["Si", "2g", 0, 0.5, 0.6283]], "relaxed_in": "r²SCAN", "starting_structure": "a calculated one from the Alexandria database"}, "values": {"mean_charges_e": {"Y": 1.87, "Pd": -0.35, "Pt": -1.54, "Si": 0.92}, "charges_of_unlike_sites_e": {"Pt1": -1.36, "Pt2": -1.37, "Pt3": -1.72, "Si1": 0.31, "Si2": 1.22}, "mean_basin_volumes_Å3": {"Y": 14.8, "Pd": 17.3, "Pt": 23.3, "Si": 12.0}}, "ground_state": {"method": "r²SCAN", "program": "our DFT code", "energy_above_hull_meV_per_atom": 90, "magnetic_order": "none"}, "run_times": {"this_property": ["Our DFT code, r²SCAN single point with Bader charges (10 atoms, 486 k-points): 83 s on 4 vCPUs (Intel Xeon)."]}}